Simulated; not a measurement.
{"formula": "Ni6In2C", "space_group": "P4/mmm", "property": "magnetic moments under pressure", "method": {"name": "r²SCAN, from cells of slightly less and more volume with the shape and atoms relaxed, at 0 K", "program": "dft", "known_error": "In our tests of r²SCAN on three strongly magnetic metals, the net moment's fall with pressure was within 12% of the measured one in two of them, but three times too small in YFe₂, and in 29 crystals whose d ln m/d ln V was 1 or more, another meta-GGA found no magnetic order in half, and typically differed by a factor of two in the rest."}, "caution": "The crystal's structure or ground state is in some doubt; see the notes after the results.", "values": {"log_moment_slope_with_log_volume": 4.03, "hydrostatic_bulk_modulus_GPa": 176}, "structure": {"cell": {"a": 3.81, "c": 7.398}, "sites": [["Ni", "2e", 0, 0.5, 0.5], ["Ni", "2f", 0, 0.5, 0], ["Ni", "2g", 0, 0, 0.254], ["In", "2h", 0.5, 0.5, 0.2603], ["C", "1a", 0, 0, 0]], "relaxed_in": "r²SCAN", "starting_structure": "a calculated one from the Materials Project"}, "ground_state": {"method": "r²SCAN", "program": "dft", "energy_above_hull_meV_per_atom": 50, "magnetic_order": "ferromagnetic", "kind_of_order_is_decided_in_this_method": false}, "notes_on_the_results": {"notes": ["With 2% less and more volume (steps of 0.02 in ln V), and the shape and atoms relaxed, in the same magnetic order, the pressure changes by +3.70 and −3.35 GPa, which is a bulk modulus of 176 GPa. Each 1% of volume changes a by 0.27% and c by 0.45%.", "The integral of the spin density's size, which is 0.14 μB per atom, changes by −9.52% when squeezed and by +6.60% when stretched, so d ln m/d ln V is 4.03. The net moment changes by −0.088 and +0.059 μB per formula unit.", "The remaining notes are on the crystal's structure and ground state.", "The crystal lies 50 meV per atom above another structure of this formula, one built by analogy with a form of Ni₆In₂N, in space group Fm-3m.", "The magnetic order is undecided, since the lowest states are too close to rank with confidence. DFT often gives a metal weak moments that the real one lacks, so this one's may not be real."]}, "run_times": {"this_property": ["r²SCAN relaxation in a fixed cell, 7 runs (9 atoms, 810 k-points, spin-polarised): from 12 s (4 steps) to 40 s (3 steps) on 16 vCPUs, summing to 2.9 min."]}}